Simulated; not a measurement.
{"formula": "CsSm2CuSe4", "space_group": "Cmcm", "property": "Bader charges", "method": {"name": "r²SCAN+rVV10, with Bader's analysis of the density", "program": "our DFT code", "known_error": "In our tests on ten compounds of lanthanides with 4f in the core, our DFT code's charge on the lanthanide was 0.03 to 0.08 e higher than VASP's, and no other element's differed by more."}, "notes": ["Sites are numbered by element in the order of the structure's list, and are given only where an element's atoms differ by 0.05 e or more.", "A Bader charge is not an oxidation state: in a salt it's usually smaller, and in an alloy it also counts how the atoms share the space.", "Our own script averages the atoms' charges, and gives any maximum of the density on a bond between two like atoms of a non-metal or metalloid to those atoms.", "The remaining notes are on the crystal's structure and ground state.", "Sm is calculated as trivalent, with its 4f electrons held in the core, so their moment and levels are left out. Its PAW file is pslibrary's, regenerated with an added f projector that was set by agreement with VASP.", "Sm's empty 4f level may really lie below the conduction band, and narrow the gap.", "r²SCAN+rVV10 puts Cu's and Ag's filled d levels too high, so such a compound's gap is typically 0.6 to 1.1 eV too narrow, and can close."], "values": {"mean_charges_e": {"Cs": 0.77, "Sm": 1.87, "Cu": 0.35, "Se": -1.21}, "charges_of_unlike_sites_e": {"Se1": -1.34, "Se2": -1.1, "Se3": -1.2}, "mean_basin_volumes_Å3": {"Cs": 34.0, "Sm": 18.8, "Cu": 14.8, "Se": 34.1}}, "structure": {"cell": {"a": 4.189, "b": 14.672, "c": 14.51}, "sites": [["Cs", "4c", 0, 0.1064, 0.25], ["Sm", "8f", 0, 0.3656, 0.0615], ["Cu", "4c", 0, 0.8341, 0.25], ["Se", "4a", 0, 0, 0], ["Se", "4c", 0, 0.4219, 0.25], ["Se", "8f", 0, 0.2599, 0.6099]], "relaxed_in": "r²SCAN+rVV10", "starting_structure": "a measured one from the Crystallography Open Database"}, "ground_state": {"method": "r²SCAN+rVV10", "program": "our DFT code", "energy_above_hull_meV_per_atom": 0, "magnetic_order_without_4f_moments": "none"}, "run_times": {"this_property": ["Our DFT code, r²SCAN+rVV10 single point with Bader charges (16 atoms, 96 k-points): 21 s on 16 vCPUs (AMD EPYC)."]}}